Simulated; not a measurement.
{"formula": "Y3Au2Zn3", "space_group": "Cmcm", "property": "Mössbauer parameters", "of": {"nucleus": "197Au"}, "method": {"name": "r²SCAN", "program": "dft", "known_error": "Those of linear gold(I) were 11 to 38% too small, and those of square-planar gold(III) up to 1.9 mm/s off, most of all where the measured one is near zero."}, "notes": ["Spin–orbit coupling is left out, which can move the gradients at and beside Au. In our tests it moved some heavy elements' by next to nothing, and Bi's in Bi₂Se₃ by over half.", "The line was fitted to shifts from −1.47 to +2.45 mm/s, so one outside that range may be further off."], "structure": {"cell": {"a": 4.457, "b": 10.397, "c": 14.705}, "sites": [["Y", "4c", 0, 0.1321, 0.25], ["Y", "8f", 0, 0.4034, 0.103], ["Au", "8f", 0, 0.3025, 0.6051], ["Zn", "4c", 0, 0.847, 0.25], ["Zn", "8f", 0, 0.1068, 0.0407]], "relaxed_in": "r²SCAN", "starting_structure": "a calculated one from the Alexandria database"}, "values": {"sites": {"Au": {"isomer_shift_mm_per_s": null, "quadrupole_splitting_mm_per_s": 2.82, "Vzz_1e21_V_per_m2": 25.6, "asymmetry": 0.49, "Vzz_axis": "at 89° to its shortest bond (to Zn)"}}}, "ground_state": {"method": "r²SCAN", "program": "dft", "energy_above_hull_meV_per_atom": 52, "magnetic_order": "none"}, "notes_on_the_results": {"notes": ["The parameters are for atoms at rest. Velocities are for the γ ray of 77.3 keV. The splitting has the sign of eQVzz, for the ground level's tabulated quadrupole moment Q of +547 mb (Stone, IAEA, INDC(NDS)-0833, 2021).", "At Au the isomer shift comes out as +5.34 mm/s.", "By Löwdin's projections in the DFT code, Au's d orbitals hold 9.63 electrons, and dxy + dx²−y² − (dxz + dyz)/2 − dz² is −0.01, with z along the axis of Vzz. These counts move charge from anions to cations, so they compare only between sites with like neighbours, and to about 0.03 electron. A positive imbalance makes Vzz more positive, but uneven p orbitals, which aren't counted, often outweigh it.", "The isomer shift is against a source in Pt, from the density at the nucleus by a straight line that is fitted to the measured shifts of 12 sites. It misses those by nearly a fifth of their range, so the shift isn't given as a value."]}, "run_times": {"this_property": ["r²SCAN single point with electric field gradients (16 atoms, 648 k-points): 3.6 min on 4 vCPUs (Intel Xeon).", "r²SCAN single point with electric field gradients on a coarser k-mesh as a check (16 atoms, 288 k-points): 65 s on 4 vCPUs (Intel Xeon).", "r²SCAN single point (16 atoms, 288 k-points): 18 s on 16 vCPUs (AMD EPYC).", "Together these used 24 vCPU-minutes."]}}